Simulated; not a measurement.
{"formula": "KBiS2", "space_group": "R-3m", "property": "Bader charges", "method": {"name": "r²SCAN+rVV10, with Bader's analysis of the density", "program": "our DFT code", "known_error": "In our tests on over 100 crystals, our DFT code's and VASP's mean charges of an element differed by 0.01 e in the median, and by about 0.3 e at most, in perchlorates, where our DFT code's match a calculation with all the electrons."}, "notes": ["A Bader charge is not an oxidation state: in a salt it's usually smaller, and in an alloy it also counts how the atoms share the space.", "Our own script averages the atoms' charges, and gives any maximum of the density on a bond between two like atoms of a non-metal or metalloid to those atoms.", "The values leave out spin–orbit coupling.", "The remaining notes are on the crystal's structure and ground state.", "Without spin–orbit coupling, the gap in r²SCAN+rVV10 of a compound of Pb, Bi or Po can be far wider than the real one, as it is in PbTe and Bi₂Te₃.", "With spin–orbit coupling a gap in r²SCAN+rVV10 is usually too narrow, so it needn't be nearer the real one than the gap without."], "caution": "The crystal's structure or ground state is in some doubt; see the notes after the results.", "values": {"mean_charges_e": {"K": 0.8, "Bi": 1.38, "S": -1.09}, "mean_basin_volumes_Å3": {"K": 20.8, "Bi": 22.1, "S": 32.1}}, "structure": {"cell": {"a": 4.105, "c": 22.032}, "sites": [["K", "3a", 0, 0, 0], ["Bi", "3b", 0, 0, 0.5], ["S", "6c", 0, 0, 0.2382]], "relaxed_in": "r²SCAN+rVV10", "starting_structure": "a measured one from the Crystallography Open Database"}, "ground_state": {"method": "r²SCAN+rVV10", "program": "our DFT code", "energy_above_hull_meV_per_atom": 0, "magnetic_order": "none"}, "notes_on_the_results": {"notes": ["The remaining notes are on the crystal's structure and ground state.", "Learned potentials relaxed some other structures of this formula and put them higher, and DFT didn't calculate them, so one may still be lower."]}, "run_times": {"this_property": ["Our DFT code, r²SCAN+rVV10 single point with Bader charges (4 atoms, 392 k-points): 7 s on 4 vCPUs (AMD EPYC)."]}}